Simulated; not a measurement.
{"formula": "AcMgGeBr", "space_group": "R-3m", "property": "spin–orbit splittings at the band edges", "method": {"name": "r²SCAN with spin–orbit coupling", "program": "dft", "known_error": "In our tests on 11 semiconductors with no atom heavier than tellurium, r²SCAN's split-off energies were typically 5% under the measured ones (in Carrier and Wei, arXiv:cond-mat/0403409), while its gaps are usually too narrow, and its spin splittings have had only one test against measurement (Sakano et al., arXiv:1205.3005)."}, "notes": ["The bands, and so the gap, were made self-consistent with spin–orbit coupling, with no atom moved.", "The crystal has an inversion, which with time reversal keeps every level twofold, so no band's spins are split.", "Coordinates of k are in the reciprocal axes of the conventional cell.", "The remaining notes are on the crystal's structure and ground state.", "The gap in r²SCAN+rVV10 is typically 20 to 30% too narrow, by our tests."], "structure": {"cell": {"a": 4.559, "c": 40.787}, "sites": [["Ac", "6c", 0, 0, 0.0869], ["Mg", "6c", 0, 0, 0.3108], ["Ge", "6c", 0, 0, 0.3786], ["Br", "6c", 0, 0, 0.2013]], "relaxed_in": "r²SCAN+rVV10", "starting_structure": "a calculated one from the Alexandria database"}, "values": {"r²SCAN_gap_without_the_coupling_eV": 1.15, "r²SCAN_gap_with_the_coupling_eV": 1.12, "valence_top_at": "Γ", "conduction_bottom_at": "zone-boundary point k = (0.5, 0, 0.5)", "valence_spin_splitting_meV": 0, "valence_spin_splitting_coefficient_α_eV_Å": 0, "conduction_spin_splitting_meV": 0, "conduction_spin_splitting_coefficient_α_eV_Å": 0}, "ground_state": {"method": "r²SCAN+rVV10", "program": "dft", "energy_above_hull_meV_per_atom": 1, "magnetic_order": "none"}, "notes_on_the_results": {"notes": ["Without the coupling, neither edge is a threefold level that lies clear of the other bands, so no split-off energy is given."]}, "run_times": {"this_property": ["r²SCAN single point, 2 runs (8 atoms): 9 s (49 k-points) and 18 s (169 k-points) on 4 vCPUs (Intel Xeon).", "r²SCAN single point with band energies, 2 runs (8 atoms, 49 k-points): 16 s (bands at 42 k-points) and 28 s (bands at 40 k-points) on 4 vCPUs (Intel Xeon).", "r²SCAN+SOC single point with band energies (8 atoms, 49 k-points, with a search for the band edges over many further k-points): 2.2 min on 16 vCPUs (Intel Xeon).", "Together these used 41 vCPU-minutes."]}}